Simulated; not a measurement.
{"formula": "Rb3Zn2NiF9", "space_group": "P-3m1", "property": "magnetic ordering temperature, exchange couplings and magnons", "method": {"name": "r²SCAN+U (U = 2.4 eV on Ni) fit to collinear orders' energies, with a classical Monte Carlo", "program": "The DFT code and UppASD 6.0.2", "known_error": "On oxides and fluorides with a U it was mostly too low, and came within a quarter of the measured ordering temperature for 7 of 9 in our first test but only 1 of 11 in a second, where it gave 0.1 to 2 times the measured one, and it was far too high for a ferromagnetic iodide."}, "notes": ["These values belong to the calculated collinear order, which may well not be the real one, and another order would have others.", "The couplings are from the energies of collinear orders, with the relaxed crystal held. 6 runs were made, in cells of up to 30 atoms. The k-meshes have 24 to 36 points.", "They are fitted to E = −Σ J e·e over pairs of unit vectors, so a positive J favours parallel spins. There are 3 couplings, out to 9.2 Å, which take in those of longer bonds. They have as many terms as there are energies, so nothing tests the fit.", "The model leaves out anisotropy, which can hold a collinear order against a small gain.", "The Curie–Weiss temperature is much rougher than an ordering temperature, and can have the wrong sign where couplings compete.", "A coupling's neighbours are the number of such pairs that an atom of its first site has, on average.", "With the same couplings, quantum spins S would have mean-field and Curie–Weiss temperatures (S + 1)/S times as large as these classical ones.", "With a U the couplings and magnons may still be too strong. Classical spins order too low, which can hide that in the temperature.", "The remaining notes are on the crystal's structure and ground state.", "In our tests on five chlorides and bromides, the gap in r²SCAN with a U was up to 1.5 eV too narrow. We have tested no fluoride, whose gap may be several eV too narrow.", "r²SCAN+U can choose the wrong magnetic order, or give one to a crystal that really has none."], "caution": "Some of these results are doubtful; see the notes after them.", "structure": {"cell": {"a": 5.792, "c": 7.094}, "sites": [["Rb", "1a", 0, 0, 0], ["Rb", "2d", "1/3", "2/3", 0.3339], ["Zn", "2d", "1/3", "2/3", 0.8324], ["Ni", "1b", 0, 0, 0.5], ["F", "3e", 0.5, 0, 0], ["F", "6i", 0.1659, 0.8341, 0.6656]], "relaxed_in": "r²SCAN+U (U = 2.4 eV on Ni)", "starting_structure": "a calculated one from the Alexandria database"}, "values": {"neel_temperature_K": null, "mean_field_temperature_K": null, "curie_weiss_temperature_K": -9.5, "model_keeps_the_order": false, "magnon_bandwidth_meV": null, "mean_spins_with_what_they_induce_μB": {"Ni": 2.0}, "chief_couplings": [{"pair": "Ni–Ni", "distance_Å": 5.79, "neighbours": 6, "spins": "67% opposed", "J_meV": -0.4}, {"pair": "Ni–Ni", "distance_Å": 7.09, "neighbours": 2, "spins": "opposed", "J_meV": -0.01}, {"pair": "Ni–Ni", "distance_Å": 9.16, "neighbours": 12, "spins": "33% opposed", "J_meV": 0.0}]}, "ground_state": {"method": "r²SCAN+U", "program": "dft", "energy_above_hull_meV_per_atom": 2, "magnetic_order": "antiferromagnetic"}, "notes_on_the_results": {"notes": ["All of one atom's couplings add up to: Ni +0.81 meV. In such a sum each counts as positive where it favours this order. In the model, parallel spins lie 1.6 meV per spin above this order, with the structure held.", "Cooled in UppASD, the model ends in a spiral or canted state, 0.20 meV per spin below this order. That gain is 33.1% of the cooled state's energy. In that state the Ni–Ni pairs at 5.79 Å that are parallel in this order have a mean cosine of −0.50, and the Ni–Ni pairs at 5.79 Å that are opposed in this order have a mean cosine of −0.50.", "In a classical Monte Carlo (UppASD) the cooled state orders at 1.5 K, against 4.7 K in mean field. Since that state isn't the collinear order that was calculated, neither of its temperatures is given as a value. In one direction its order has next to no stiffness, since its layers or chains are hardly coupled or since couplings cancel, and a lone layer or chain of such spins never quite orders. So the Monte Carlo's figure is only an estimate: the temperature at which the order spreads across the finite sample that was simulated, or across one of its layers. Whether and where the real crystal orders would depend on its anisotropy and on quantum fluctuations, which are left out."]}, "run_times": {"this_property": ["r²SCAN+U single point, 4 runs (30 atoms, 24 k-points, spin-polarised): 11 to 16 s each on 16 vCPUs, summing to 54 s.", "r²SCAN+U single point, 2 runs (30 atoms, 36 k-points, spin-polarised): 39 to 40 s each on 4 vCPUs (Intel Xeon).", "UppASD, classical Heisenberg Monte Carlo temperature scan with the model's ground state (2 spins and 20 couplings per cell, supercells of some thousands of spins): 27 s on 16 vCPUs (Intel Xeon).", "Together these used 27 vCPU-minutes."]}}